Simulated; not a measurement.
{"formula": "MnAl2Te4", "space_group": "I-4", "property": "electric field gradients and quadrupole couplings", "method": {"name": "r²SCAN+rVV10", "program": "dft", "known_error": "In our tests on 74 crystals, none a known magnet or with a U, 83 quadrupole couplings lay typically 10% from the measured ones, but small ones can be far off, and in four salts with nearly degenerate d orbitals Fe's Mössbauer splittings were mostly 1.6 to 3 times too large."}, "notes": ["The gradients are for atoms at rest. Vzz is the tensor's principal value of largest size. A coupling is the size of eQVzz/h, for the isotope's tabulated quadrupole moment Q (Stone, IAEA, INDC(NDS)-0833, 2021). A site's number counts its element's sites in the structure's order.", "Spin–orbit coupling is left out, which can move the gradients at and beside Te. In our tests it moved some heavy elements' by next to nothing, and Bi's in Bi₂Se₃ by over half.", "The gradients are those of the magnetic state, whose order, uneven filling of the orbitals or slight distortion can give a site a gradient or an asymmetry that the structure's symmetry forbids. Where it makes a site's atoms differ, the largest is given. An NQR line leaves out the hyperfine field of that order, which would split it.", "The remaining notes are on the crystal's structure and ground state.", "Without a U, the gap in r²SCAN+rVV10 of a compound with moments on an open d shell can be several times too narrow.", "With spin–orbit coupling a gap in r²SCAN+rVV10 is usually too narrow, so it needn't be nearer the real one than the gap without.", "r²SCAN+rVV10 can choose the wrong magnetic order, or give one to a crystal that really has none."], "structure": {"cell": {"a": 6.11, "c": 11.792}, "sites": [["Mn", "2a", 0, 0, 0], ["Al", "2b", 0, 0, 0.5], ["Al", "2c", 0, 0.5, 0.25], ["Te", "8g", 0.2322, 0.2529, 0.6342]], "relaxed_in": "r²SCAN+rVV10", "starting_structure": "a calculated one from the Alexandria database"}, "values": {"sites": {"Mn": {"Vzz_1e21_V_per_m2": 0.73, "asymmetry": 0.01, "isotope": "55Mn", "quadrupole_coupling_size_MHz": 5.86, "highest_NQR_line_MHz": 1.76}, "Al1": {"Vzz_1e21_V_per_m2": -0.149, "asymmetry": 0.04, "Vzz_axis": "along c", "isotope": "27Al", "quadrupole_coupling_size_MHz": 0.529, "highest_NQR_line_MHz": 0.159}, "Al2": {"Vzz_1e21_V_per_m2": 0.26, "asymmetry": 0.0, "Vzz_axis": "along c", "isotope": "27Al", "quadrupole_coupling_size_MHz": 0.921, "highest_NQR_line_MHz": 0.276}, "Te": {"Vzz_1e21_V_per_m2": -24.1, "asymmetry": 0.68}}}, "ground_state": {"method": "r²SCAN+rVV10", "program": "dft", "energy_above_hull_meV_per_atom": 0, "magnetic_order": "antiferromagnetic"}, "notes_on_the_results": {"notes": ["By Löwdin's projections, Al1's p orbital along the axis of Vzz holds 0.61 electrons, and the two across it 0.62 each on average; Al2's p orbital along the axis of Vzz holds 0.62 electrons, and the two across it 0.61 each on average. These counts move charge from anions to cations, so they compare only between sites with like neighbours, and to about 0.03 electron. In our tests an imbalance of under 0.2 electron followed the gradient poorly."]}, "run_times": {"this_property": ["r²SCAN+rVV10 single point with electric field gradients (14 atoms, 108 k-points, spin-polarised): 46 s on 16 vCPUs (AMD EPYC).", "r²SCAN+rVV10 single point (14 atoms, 108 k-points, spin-polarised): 61 s on 16 vCPUs (AMD EPYC).", "Together these used 29 vCPU-minutes."]}}